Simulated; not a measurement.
{"formula": "Ga7BN8", "space_group": "Cm", "property": "point defect", "of": {"defect": "Ga on N's site", "site": ["N", "4b", 0.0777, 0.2775, 0.5267]}, "method": {"name": "HSE06 supercell at one k-point, with the atoms relaxed from where r²SCAN left them after a search in PBEsol, and corrected for its size, with r²SCAN's changes of energy in a larger supercell of 128 atoms", "program": "VASP 6.6.1, with our DFT code for the band gap and the permittivities, and pydefect 0.10.1 for the correction", "known_error": "This sort of defect wasn't checked systematically, but donors' levels deeper than 0.1 eV were 0.3 eV from measured ones on average, and anion vacancies' 0.5 eV; those tests had no larger supercell and no relaxation in the hybrid."}, "notes": ["The remaining notes are on the crystal's structure and ground state.", "The gap in r²SCAN is typically 20 to 30% too narrow, by our tests."], "caution": "Some of these results are doubtful; see the notes after them.", "values": {"host_band_gap_eV": 3.43, "stable_charges": [4, 3, 2, 1, 0, -1], "further_charges_may_be_stable": true, "transition_levels": [{"charges": "+4/+3", "above_valence_band_eV": 1.05, "below_conduction_band_eV": 2.38}, {"charges": "+3/+2", "above_valence_band_eV": 1.42, "below_conduction_band_eV": 2.0}, {"charges": "+2/+1", "above_valence_band_eV": 1.85, "below_conduction_band_eV": 1.58}, {"charges": "+1/0", "above_valence_band_eV": 2.3, "below_conduction_band_eV": 1.12}, {"charges": "0/-1", "above_valence_band_eV": 2.96, "below_conduction_band_eV": 0.47}], "capture_of_a_carrier": {"charge_before": 1, "captures": "hole", "zero_phonon_line_eV": 1.85, "relaxation_energy_eV": 0.84, "mean_phonon_energy_meV": 50, "huang_rhys_factor": 16.8, "classical_barrier_to_nonradiative_capture_eV": 0.3, "emission_peak_if_radiative_eV": 1.01, "emission_width_at_300_K_eV": 0.56}}, "structure": {"cell": {"a": 10.127, "b": 6.215, "c": 7.377, "beta": 133.1}, "sites": [["Ga", "2a", 0, 0, 0], ["Ga", "2a", 0.0972, 0, 0.6761], ["Ga", "2a", 0.5184, 0, 0.0025], ["Ga", "4b", 0.2661, 0.2506, 0.5136], ["Ga", "4b", 0.3446, 0.2446, 0.1737], ["B", "2a", 0.5934, 0, 0.6744], ["N", "2a", 0.3287, 0, 0.0038], ["N", "2a", 0.4301, 0, 0.6711], ["N", "2a", 0.792, 0, 0.9683], ["N", "2a", 0.9101, 0, 0.6752], ["N", "4b", 0.0777, 0.2775, 0.5267], ["N", "4b", 0.1548, 0.2452, 0.1754]], "relaxed_in": "r²SCAN", "starting_structure": "an ordered model of a disordered alloy, made by putting other elements into a structure from the Materials Project or the Crystallography Open Database and relaxing it with the learned potential PET-OMat"}, "ground_state": {"method": "r²SCAN", "program": "our DFT code", "energy_above_hull_meV_per_atom": 136, "magnetic_order": "none"}, "notes_on_the_results": {"notes": ["Charges from +4 to −2 were calculated, in a supercell of 64 atoms whose images lie 9.6 Å apart. There, at one mean-value k-point, away from Γ, VASP relaxed 164 defect structures with PBEsol, and then, with r²SCAN, the best at each charge that the defect held. A relaxation stops, often at its first step in the second functional, once it is predicted to gain under 4 meV more in the first or 8 meV in the second, and that gain is counted. One that runs out of steps may have up to 50 meV left. The size correction (after Kumagai and Oba) uses a static permittivity of 10.2 to 10.7 by axis. Each of three sites of N had its own search through the charges. The numbers here are for the site N5, on which the defect costs least in r²SCAN, to within 0.05 eV, at a charge of 0. Of the six sites that N has, only three were calculated.", "VASP then relaxed the perfect cell and seven of the defect's structures in HSE06, on the same lattice. The perfect cell's atoms moved by up to 0.01 Å, which gained 0.00 eV, and the defect's structures were given the same moves beforehand. The valence-band top is the perfect cell's highest level, moved by r²SCAN's step from its k-point to the true top. The gap of 3.43 eV is HSE06's by our DFT code on r²SCAN's structure, plus the 0.03 eV by which relaxing widened it at the cell's k-point.", "With r²SCAN, VASP also relaxed the states that are stable or nearly so in a larger supercell, of 128 atoms whose images lie 11.9 Å apart, and corrected them likewise. That changed their energies by +0.77 eV at +4, +0.09 eV at +3, +0.02 eV at +2, −0.17 eV at +1, +0.08 eV at 0, +0.06 eV at −1 and +0.16 eV at −2. HSE06 wasn't run in that cell, and its energies at those charges are given the same changes. A still larger cell might move a level by up to as much again, either way.", "As the Fermi level rises through the gap, the defect's charge goes from +4 to +3, then +2, then +1, then 0, then −1. (+4/+3) lies 1.05 eV above the valence-band top and 2.38 eV below the conduction-band bottom. (+3/+2) lies 1.42 eV above the valence-band top and 2.00 eV below the conduction-band bottom. (+2/+1) lies 1.85 eV above the valence-band top and 1.58 eV below the conduction-band bottom. (+1/0) lies 2.30 eV above the valence-band top and 1.12 eV below the conduction-band bottom. (0/−1) lies 2.96 eV above the valence-band top and 0.47 eV below the conduction-band bottom.", "Counting from the valence-band top, the study from r²SCAN's energies, in HSE06's gap of 3.40 eV on r²SCAN's structure, has (+4/+3) at 1.06 eV; (+3/+2) at 1.32 eV; (+2/+1) at 1.74 eV; (+1/0) at 2.26 eV; (0/−1) at 2.85 eV.", "At a charge of −1, with one unpaired electron and 52% of the atoms' spin on two Ga, it has 1 B at 1.99 Å and 3 Ga at 2.24 to 2.28 Å, where N had 1 B at 1.70 Å and 3 Ga at 1.99 Å. At a charge of 0, it has 1 B at 2.01 Å and 3 Ga at 2.27 to 2.42 Å, where N had 1 B at 1.70 Å and 3 Ga at 1.99 Å, and lies 0.3 Å off the site. At a charge of +1, with one unpaired electron and 35% of the atoms' spin on one Ga, it has 1 B at 2.05 Å and 3 Ga at 2.40 to 2.59 Å, where N had 1 B at 1.70 Å and 3 Ga at 1.99 Å, and lies 0.5 Å off the site, and one Ga atom has moved 1.0 Å away from the defect's site. At a charge of +2, it has 1 B at 2.02 Å, 1 N at 2.19 Å and 3 Ga at 2.54 to 2.73 Å, where N had 1 B at 1.70 Å and 3 Ga at 1.99 Å, and lies 0.6 Å off the site, and one Ga atom has moved 1.2 Å away from the defect's site. At a charge of +3, with one unpaired electron and 45% of the atoms' spin on one Ga and one B, it has 1 N at 2.05 Å and 1 B at 2.15 Å, where N had 1 B at 1.70 Å and 3 Ga at 1.99 Å (of which 3 Ga are now 2.63 to 2.69 Å away), and lies 0.7 Å off the site, and one Ga atom has moved 1.2 Å away from the defect's site.", "The defect's own relaxation in HSE06 gained 0.03 eV at +4, 0.16 eV at +3, 0.03 eV at +2, 0.03 eV at +1, 0.03 eV at 0, 0.02 eV at −1 and 0.02 eV at −2.", "At a charge of +1 the defect can capture a hole from the valence-band top, which frees 1.85 eV. The atoms then move, by 3.2 amu^½ Å in mass-weighted distance, and give 0.84 eV to phonons, so the emission peaks at 1.01 eV. Of that relaxation, 0.28 eV is the correction for the cell's size, mostly for the ions' polarisation beyond it. The motion and its forces are only those within the cell. By the forces that set off that motion, the phonons' mean energy is 50 meV, and so the Huang–Rhys factor is 17. That makes the band 0.48 eV wide at half its height in the cold, and 0.56 eV at 300 K. The two states' parabolas cross 0.30 eV up, which is the classical barrier to capture without light. Any error in HSE06's gap passes into these energies. Stiff modes rule the phonons' mean energy, so the Huang–Rhys factor is a lower bound. In our one test, HSE06 put the emission of C in GaN 0.6 eV too low.", "The levels on the other sites are only for information, and are from r²SCAN's energies in the first supercell, counted from HSE06's valence-band top. On N2 it costs 1.16 eV more in mid-gap, and has (+4/+2) at 1.46 eV; (+2/+1) at 1.62 eV; (+1/0) at 2.30 eV; (0/−1) at 2.76 eV. On N6 it costs 1.82 eV more in mid-gap, and has (+4/+1) at 1.75 eV; (+1/0) at 2.59 eV; (0/−1) at 2.75 eV.", "No charge more positive than +4 was calculated, though it may reach one, so a level may be missing. Only the nearest neighbours are listed, so longer bonds may be left out. An element's sites are numbered in the order in which the structure lists them.", "HSE06 often makes so wide a gap too narrow, by a few tenths of an eV or, in the widest, by over 2 eV, so levels may lie further from one edge or both than is given, and one just inside the true gap may be missed."]}, "run_times": {"this_property": ["Our DFT code, r²SCAN single point (16 atoms, 63 k-points): 9 s on 4 vCPUs (AMD EPYC 9R45).", "Our DFT code, HSE06 single point with band energies (16 atoms, 63 k-points, bands at 2 k-points): 90 s on 16 vCPUs (AMD EPYC).", "Our DFT code, r²SCAN single point with band energies (16 atoms, 108 k-points, bands at 4 k-points): 35 s on 4 vCPUs (Intel Xeon).", "Our DFT code, r²SCAN DFPT Γ-point phonons, permittivity and Born charges with their ground state (16 atoms, 100 k-points, further k-points of its own for the field's response): 64 s on 16 vCPUs (AMD EPYC).", "pydefect, finite-size charge corrections, 153 runs: 1 to 4 s each on 4 vCPUs, summing to 5.6 min.", "Its runs, timed or not, include those on the perfect crystal, and the semilocal search for the defect's structures."]}}